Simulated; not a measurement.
{"formula": "V3CS3", "space_group": "P2_1/m", "property": "magnetic ground state among collinear orders", "method": {"name": "r²SCAN", "program": "dft", "known_error": "On metals of V to Ni other than oxides and halides in our tests, it told rightly whether a magnet has a net moment or is an antiferromagnet in 82 of 96, made strong magnets' net moments 14% too large on average, and gave moments to 13 of 22 that have no magnetic order. Its competing phases and elements may have used any of our builds. Put on one zero, their energies agreed within 0.13 meV per atom in nine of ten, but about one magnetic run in fifty ended in another state."}, "notes": ["The moments are spins alone, and a site's is that within a sphere whose radius is about 0.4 of its atom's shortest bond.", "A label such as V1 counts that element's sites, in the structure's order.", "Plain r²SCAN's moments in the antiferromagnetic metals that we tested were about right where the measured ones are large, but 1 to 2 μB too high where those are about 2 μB or less. Plain r²SCAN also gives moments, small or large, to many metals that have no magnetic order."], "caution": "Some of these results are doubtful; see the notes after them.", "structure": {"cell": {"a": 6.709, "b": 3.203, "c": 9.268, "beta": 91.09}, "sites": [["V", "2e", 0.0933, 0.25, 0.3945], ["V", "2e", 0.1249, 0.25, 0.8339], ["V", "2e", 0.6896, 0.25, 0.3744], ["C", "2e", 0.1139, 0.25, 0.6158], ["S", "2e", 0.1229, 0.25, 0.129], ["S", "2e", 0.6257, 0.25, 0.6199], ["S", "2e", 0.627, 0.25, 0.132]], "relaxed_in": "r²SCAN", "starting_structure": "a calculated one from the Alexandria database"}, "values": {"magnetic_order": "antiferromagnetic", "kind_of_order_is_decided_in_this_method": true, "net_moment_μB_per_formula_unit": 0.0, "site_moments_μB": {"V1": [0.75, -0.75], "V2": [0.84, -0.84], "V3": [0.99, -0.99], "S3": [0.07, -0.07]}, "list_of_orders": [{"order": "the ground state's order (spins opposed in all of the V1–V3 pairs at 2.69 Å, none of the V2–V3 pairs at 2.82 Å, none of the V2–V2 pairs at 3.86 Å, all of the V3–V3 pairs at 3.87 Å, none of the V1–V3 pairs at 5.15 Å and all of the bridged V1–V2 pairs at 5.19 Å)", "energy_meV_per_magnetic_atom": -12.9}, {"order": "spins opposed in all of the V1–V3 pairs at 2.69 Å, none of the V2–V3 pairs at 2.82 Å, all of the V2–V2 pairs at 3.86 Å, all of the V3–V3 pairs at 3.87 Å, none of the V1–V3 pairs at 5.15 Å and none of the bridged V1–V2 pairs at 5.19 Å", "energy_meV_per_magnetic_atom": -10.7}, {"order": "spins opposed in all of the V1–V3 pairs at 2.69 Å, none of the V2–V3 pairs at 2.82 Å, none of the V2–V2 pairs at 3.86 Å, none of the V3–V3 pairs at 3.87 Å, all of the V1–V3 pairs at 5.15 Å and all of the bridged V1–V2 pairs at 5.19 Å", "energy_meV_per_magnetic_atom": 0}]}, "ground_state": {"method": "r²SCAN", "program": "dft", "energy_above_hull_meV_per_atom": 188}, "notes_on_the_results": {"notes": ["By their coarse meshes of k-points, the list's energies can be several meV off.", "Spins are opposed in all of the V1–V3 pairs at 2.71 Å and in none of the V2–V3 pairs at 2.82 Å. The pairs that S bridges at over 140° are V–S–V at 5.13 Å (176°), all parallel; and V–S–V at 5.20 Å (176°), all opposed.", "This is the lowest state found from 44 collinear starts. The list's distances and energies, per V, are from rougher runs with fewer k-points, on the structure relaxed from parallel spins. With the two compared states relaxed and with the full k-points, this state lies 13.6 meV per V below the state that parallel spins led to. Some spins of a parallel start turned over by themselves, so there is no relaxed parallel state to compare with. The list leaves out further states, from +1.7 up."]}}